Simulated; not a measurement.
{"formula": "ThN", "space_group": "Fm-3m", "property": "relaxed structure and ground state", "method": {"name": "r²SCAN", "program": "VASP 6.6.1", "in_general": "The crystal is relaxed with density functional theory in VASP, a plane-wave PAW code, using r²SCAN, a meta-GGA functional, with spin. DFT starts from a learned potential's guess (PET-MAD or PET-OMat) where that lies near the starting structure, and from the starting structure too where the guess goes far. A few collinear magnetic orders are tried wherever a moment survives, and the relaxation keeps the starting symmetry unless such an order lowers it. All this is at 0 K, for perfectly ordered crystals, without zero-point energy, spin–orbit coupling, a Hubbard U or long-range dispersion forces. VASP gives the energies, forces and stresses, and our own optimiser moves the atoms and the cell, with the stress corrected for the finite cutoff."}, "notes": ["Thorium has no stable isotope, so this crystal is radioactive."], "structure": {"cell": {"a": 5.17}, "sites": [["Th", "4a", 0, 0, 0], ["N", "4b", 0.5, 0.5, 0.5]], "relaxed_in": "r²SCAN", "starting_structure": "a measured one from the Crystallography Open Database", "before_relaxation": {"space_group": "Fm-3m", "cell": {"a": 5.15}, "sites": [["Th", "4a", 0, 0, 0], ["N", "4b", 0.5, 0.5, 0.5]]}}, "values": {"volume_Å3_per_atom": 17.27, "density_g_per_cm3": 11.83, "formation_energy_eV_per_atom": -1.729, "cohesive_energy_eV_per_atom": 7.08, "band_gap_eV": 0.0, "magnetic_order": "none"}, "measured": ["Measured at an unlisted temperature: a = 5.150 Å (Holleck and Smailos, Journal of Nuclear Materials 91, 237, 1980; COD 1538279). The relaxed volume is 1.2% larger."], "notes_on_the_results": {"notes": ["Relaxed ThN: space group Fm-3m, 2 atoms in the primitive cell, 17.27 Å³ per atom, 11.83 g/cm³", "Neighbours: Th has 6 N at 2.59 Å and 12 Th at 3.66 Å [ThN₆ octahedron]. N has 6 Th at 2.59 Å.", "Formation energy: −1.729 eV per atom, from fcc Th (space group Fm-3m) and N₂ molecules.", "Cohesive energy: 7.08 eV per atom, from free atoms. The elements' own are Th 5.92, N 4.78. These all leave out spin–orbit coupling, which usually lowers a free atom's energy more than a bound one's, and so would probably lower the crystal's cohesive energy. Th's measured enthalpy of sublimation is 6.2 eV (the OECD NEA's Chemical Thermodynamics). The method's error in an element's own can carry over to a compound's.", "Magnetism: no moments. No lower state came from starting with parallel spins. The first, coarse run had moments, which died in the relaxation.", "Band gap (r²SCAN): none, so it is a metal. The density of states at the Fermi level, averaged over about 0.1 eV, is 0.51 per eV per atom."]}, "run_times": {"this_calculation": ["VASP, r²SCAN single point, 3 runs (2 atoms, light settings): from 17 s (5×5×5 k-mesh, spin-polarised) to 29 s (11×11×11 k-mesh, spin-polarised) on 4 vCPUs (Intel Xeon), summing to 64 s.", "The learned potential PET-OMat, finite-difference Hessian to precondition DFT's relaxation, 3 runs (2 atoms): 8 s each on 4 vCPUs (Intel Xeon), summing to 24 s.", "VASP, r²SCAN relaxation, 3 runs (2 atoms): from 31 s (15×15×15 k-mesh, 1 step) to 1.7 min (11×11×11 k-mesh, spin-polarised, 3 steps) on 4 vCPUs (Intel Xeon), summing to 3.8 min.", "VASP, r²SCAN single point with band energies (2 atoms, 11×11×11 k-mesh, bands at 132 k-points): 30 s on 4 vCPUs (Intel Xeon).", "Together these used 23 vCPU-minutes."]}}